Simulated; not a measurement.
{"formula": "BaAu4Bi2", "space_group": "I4/mmm", "property": "electric field gradients and quadrupole couplings", "method": {"name": "r²SCAN+rVV10", "program": "dft", "known_error": "These runs use's own PAW data, which differ from the ground state's."}, "notes": ["Spin–orbit coupling is left out, which can move the gradients at and beside Au and Bi. In our tests it moved some heavy elements' by next to nothing, and Bi's in Bi₂Se₃ by over half."], "caution": "Some of these results are doubtful; see the notes after them.", "values": {"sites": {"Ba": {"Vzz_1e21_V_per_m2": 0.39, "asymmetry": 0.0, "isotope": "137Ba", "quadrupole_coupling_size_MHz": 2.25, "highest_NQR_line_MHz": 1.13}, "Au": {"Vzz_1e21_V_per_m2": -8.6, "asymmetry": 0.15, "isotope": "197Au", "quadrupole_coupling_size_MHz": 114, "highest_NQR_line_MHz": 57.1}, "Bi": {"Vzz_1e21_V_per_m2": 9.99, "asymmetry": 0.0, "Vzz_axis": "along c (towards a neighbouring Bi)", "isotope": "209Bi", "quadrupole_coupling_size_MHz": 102, "highest_NQR_line_MHz": 17.0}}}, "structure": {"cell": {"a": 7.445, "c": 6.289}, "sites": [["Ba", "2a", 0, 0, 0], ["Au", "8h", 0.313, 0.313, 0], ["Bi", "4d", 0, 0.5, 0.25]], "relaxed_in": "r²SCAN+rVV10", "starting_structure": "a calculated one from the Alexandria database"}, "ground_state": {"method": "r²SCAN+rVV10", "program": "dft", "energy_above_hull_meV_per_atom": 137, "magnetic_order": "none"}, "notes_on_the_results": {"notes": ["The gradients are for atoms at rest. Vzz is the tensor's principal value of largest size. A coupling is the size of eQVzz/h, for the isotope's tabulated quadrupole moment Q (Stone, IAEA, INDC(NDS)-0833, 2021, and for Bi arXiv:2503.19488).", "At Bi, a coarser mesh of k-points changes the gradient by 9%.", "By Löwdin's projections in the DFT code, Bi's p orbital along the axis of Vzz holds 0.97 electrons, and the two across it 1.15 each on average. These counts move charge from anions to cations, so they compare only between sites with like neighbours, and to about 0.03 electron. In our tests an imbalance of under 0.2 electron followed the gradient poorly.", "The gradient at Au is less sure than the known error says. Those of linear gold(I) were 11 to 38% too small, and those of square-planar gold(III) up to 1.9 mm/s off, most of all where the measured one is near zero.", "At Ba and Au, a coarser mesh of k-points may change the gradient by up to a quarter, or by 0.04 × 10²¹ V/m² where it is small."]}, "run_times": {"this_property": ["r²SCAN+rVV10 single point with electric field gradients (7 atoms, 2,304 k-points): 69 s on 4 vCPUs (Intel Xeon).", "r²SCAN+rVV10 single point with electric field gradients on a coarser k-mesh as a check (7 atoms, 1,008 k-points): 18 s on 4 vCPUs (Intel Xeon).", "r²SCAN+rVV10 single point (7 atoms, 8×8×8 k-mesh): 29 s on 4 vCPUs (Intel Xeon).", "Together these used 7.7 vCPU-minutes."]}}